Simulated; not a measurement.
{"material": "amorphous Ni₆₉Si₃₁", "family": "amorphous metals", "design": {"base": "Ni", "second": "Si", "second_percent": 31, "third": null, "third_percent": 0, "fourth": null, "fourth_percent": 0}, "nominal_atomic_percent": {"Ni": 69.0, "Si": 31.0}, "method": "One cell of this glass, which learned potentials quenched from the melt and DFT then relaxed. One cell's values scatter about the glass's. So fast a quench leaves more disorder than a real glass has, and the composition may really crystallise or unmix. VASP then calculated the cells in r²SCAN at one k-point, without spin. A cell counts as relaxed if no force is over 0.15 eV/Å. For the moduli, our DFT code relaxed the atoms of this cell further, to a tolerance of 0.01 eV/Å, in r²SCAN at one k-point, at VASP's volume and with spin treated as in VASP. No atom moved by more than 0.07 Å. Our DFT code then relaxed the atoms again under each of six strains, at ±1%. A cell gives no moduli if an atom then moves by over 0.15 Å. One k-point is coarse for a metal, so a finer mesh could move the moduli either way. The moduli are Voigt's averages, an upper bound. Neighbours are counted within the mean of their solid-angle shells, and their means are over the atoms. The mean bond length averages each kind of bond's median. The formation energy is from the elements' crystals and molecules, whose runs had their own cutoff and k-meshes, with no correction.", "check_against_measurements": {"summary": "Against measurements on amorphous metals, this method's mean error, and its root-mean-square error in a change, were: density 3% high and 9% (31 cases); Young's modulus 9% low and 17% (58 cases, and 2 with no value). Over amorphous materials of all sorts, they were 1% high and 2% for 50 bond lengths, and 1% high and 13% for 53 coordination numbers. No formation energy or thermal conductivity was compared. Magnetisations were compared almost only for alloys rich in Fe, Co and Ni. The spins start parallel, so a dilute alloy can keep a moment here and really be no ferromagnet, as Co₄₅Y₅₅ did, with 0.12 T. Moduli for which DFT relaxed the atoms under strain, as here, weren't compared with measurements. In those that were, a learned potential proposed how the atoms shift, which relaxes them less fully, and so gives stiffer values. So this record's method is probably further below measured moduli, on average, than that comparison shows.", "properties": {"density": {"bar": "missed, with an error in a change of 9%, against a bar of 5.5% and 80% for predicting no change", "least_change_taken_as_resolved": "10%"}, "Young's modulus": {"bar": "unchecked", "least_change_taken_as_resolved": "22%"}}}, "atoms_in_the_cell": {"Ni": 69, "Si": 31}, "density_g_per_cm3": 7.479, "youngs_modulus_gpa": 124.015, "mean_coordination": 11.86, "mean_bond_length_angstrom": 2.472, "formation_energy_ev_per_atom": -0.392, "bulk_modulus_gpa": 203.102, "shear_modulus_gpa": 44.347, "failures": [], "structure_from_the_learned_potential": {"cubic_cell_side_angstrom": 10.304, "positions_angstrom": {"Ni": [[6.742, 3.553, 1.739], [7.262, 7.374, 0.438], [8.48, 5.221, 1.154], [2.711, 2.282, 9.757], [5.966, 9.822, 0.64], [8.765, 6.302, 6.909], [8.982, 2.517, 2.111], [3.527, 2.494, 6.064], [5.977, 4.352, 4.375], [4.289, 4.781, 6.211], [7.956, 8.844, 4.66], [1.864, 6.879, 0.365], [3.483, 3.539, 3.889], [1.24, 8.511, 5.873], [8.223, 9.58, 1.589], [2.908, 10.282, 8.575], [7.81, 0.814, 5.942], [6.281, 1.905, 9.986], [2.654, 6.644, 6.403], [1.384, 8.864, 1.728], [0.632, 7.597, 8.122], [6.107, 2.728, 6.334], [9.813, 6.094, 3.073], [10.23, 5.072, 5.198], [5.923, 3.794, 8.462], [3.168, 1.08, 3.788], [0.753, 9.976, 7.585], [8.966, 8.773, 6.995], [7.751, 6.242, 4.688], [0.694, 2.664, 0.926], [1.745, 4.138, 6.758], [6.516, 5.942, 2.515], [2.523, 5.308, 2.374], [1.594, 7.197, 3.894], [9.767, 7.4, 0.945], [7.899, 5.136, 8.87], [9.66, 9.289, 9.688], [4.483, 1.763, 8.133], [4.642, 5.843, 8.524], [4.579, 3.618, 0.248], [3.9, 8.747, 4.395], [6.731, 7.298, 8.11], [3.571, 8.929, 0.449], [8.154, 2.677, 8.109], [4.268, 6.156, 0.749], [3.192, 7.769, 8.628], [10.174, 0.122, 5.311], [0.827, 3.782, 3.199], [8.589, 1.209, 10.198], [2.422, 0.76, 1.326], [7.422, 9.497, 9.01], [9.538, 2.515, 4.545], [4.863, 1.934, 2.142], [10.233, 2.147, 6.792], [10.241, 5.58, 9.44], [0.69, 1.141, 3.122], [4.228, 6.22, 3.98], [5.107, 7.257, 6.243], [7.228, 2.245, 3.889], [5.037, 0.285, 6.028], [9.939, 8.855, 3.259], [8.066, 3.99, 5.859], [0.686, 1.003, 9.493], [6.149, 10.227, 3.495], [2.392, 0.349, 5.93], [5.335, 8.044, 2.131], [5.123, 9.418, 8.273], [0.681, 3.346, 8.877], [2.332, 4.57, 10.259]], "Si": [[2.034, 5.824, 8.418], [8.108, 7.539, 2.606], [8.323, 4.312, 3.498], [2.726, 2.979, 1.797], [6.466, 5.345, 6.779], [1.49, 2.408, 5.0], [3.454, 8.852, 6.707], [10.242, 0.334, 1.213], [6.526, 1.027, 7.868], [1.756, 9.573, 3.934], [0.504, 5.125, 1.276], [4.175, 9.977, 2.355], [4.767, 4.513, 2.346], [3.142, 7.501, 2.291], [1.523, 8.995, 9.744], [1.99, 1.827, 7.64], [3.585, 3.823, 8.24], [9.764, 7.393, 5.153], [2.196, 5.161, 4.734], [5.282, 7.781, 9.817], [9.752, 4.354, 7.345], [5.136, 1.989, 4.487], [4.323, 0.817, 10.216], [6.701, 9.025, 6.57], [9.061, 0.557, 7.989], [6.283, 5.162, 0.131], [8.974, 3.457, 10.147], [8.813, 7.333, 9.017], [8.682, 0.518, 3.63], [7.073, 1.259, 1.723], [6.026, 7.724, 4.241]]}}, "structure_relaxed_by_dft": {"cubic_cell_side_angstrom": 10.299, "positions_angstrom": {"Ni": [[6.707, 3.519, 1.775], [7.227, 7.21, 0.405], [8.525, 5.072, 1.152], [2.732, 2.265, 9.759], [5.966, 9.781, 0.679], [8.833, 6.29, 6.961], [8.995, 2.509, 2.093], [3.541, 2.471, 6.04], [5.968, 4.309, 4.382], [4.326, 4.75, 6.2], [7.927, 8.904, 4.727], [1.871, 6.916, 0.342], [3.492, 3.534, 3.888], [1.379, 8.398, 5.795], [8.294, 9.649, 1.45], [2.919, 10.272, 8.574], [7.804, 0.866, 5.967], [6.232, 1.904, 10.054], [2.731, 6.554, 6.476], [1.273, 8.916, 1.639], [0.638, 7.503, 8.045], [6.108, 2.75, 6.347], [9.399, 6.234, 3.155], [10.25, 5.18, 5.163], [5.963, 3.738, 8.499], [3.175, 1.04, 3.817], [0.785, 9.869, 7.547], [8.908, 8.749, 7.039], [7.567, 6.301, 4.915], [0.706, 2.674, 0.88], [1.769, 4.111, 6.654], [6.674, 5.893, 2.603], [2.578, 5.292, 2.38], [1.372, 7.104, 3.712], [9.651, 7.434, 0.993], [7.908, 5.125, 8.883], [9.708, 9.311, 9.681], [4.499, 1.764, 8.133], [4.728, 5.816, 8.497], [4.551, 3.653, 0.253], [3.812, 8.697, 4.42], [6.761, 7.305, 8.083], [3.574, 8.882, 0.451], [8.197, 2.678, 8.047], [4.269, 6.162, 0.716], [3.206, 7.709, 8.627], [10.159, 0.007, 5.319], [0.773, 3.855, 3.166], [8.548, 1.257, 10.142], [2.478, 0.764, 1.362], [7.444, 9.511, 9.051], [9.568, 2.514, 4.553], [4.822, 1.898, 2.115], [0.007, 2.107, 6.774], [10.235, 5.592, 9.556], [0.677, 1.094, 3.105], [4.271, 6.222, 3.949], [5.14, 7.213, 6.227], [7.244, 2.227, 3.893], [5.037, 0.303, 6.058], [9.847, 8.843, 3.228], [8.105, 3.997, 5.86], [0.614, 1.095, 9.317], [6.116, 10.221, 3.519], [2.386, 0.308, 5.911], [5.343, 7.989, 2.157], [5.139, 9.457, 8.319], [0.835, 3.45, 8.803], [2.276, 4.567, 0.051]], "Si": [[1.989, 5.747, 8.449], [7.846, 7.793, 2.575], [8.28, 4.3, 3.545], [2.709, 2.983, 1.82], [6.479, 5.289, 6.824], [1.517, 2.396, 4.917], [3.514, 8.836, 6.739], [10.288, 0.466, 1.104], [6.558, 1.057, 7.925], [1.703, 9.514, 3.867], [0.496, 5.463, 1.49], [4.177, 9.927, 2.372], [4.806, 4.571, 2.355], [3.096, 7.514, 2.293], [1.543, 8.96, 9.651], [2.053, 1.813, 7.613], [3.602, 3.828, 8.243], [9.707, 7.465, 5.193], [2.222, 5.212, 4.701], [5.294, 7.769, 9.776], [9.809, 4.347, 7.3], [5.151, 1.986, 4.48], [4.319, 0.766, 10.204], [6.674, 9.066, 6.618], [9.085, 0.538, 7.929], [6.303, 5.085, 0.155], [9.118, 3.456, 10.03], [8.828, 7.34, 9.041], [8.691, 0.526, 3.644], [7.069, 1.247, 1.756], [5.984, 7.803, 4.278]]}}, "run_times": ["tight r²SCAN relaxation in our DFT code, 6 runs (100 atoms): 24 to 43 s each on 16 vCPUs (AMD EPYC, Intel Xeon).", "r²SCAN relaxations in our DFT code at a strain of each sign, 27 runs (100 atoms): 35 to 146 s each on 16 vCPUs (AMD EPYC, Intel Xeon)."]}